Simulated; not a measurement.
{"material": "amorphous SiO₂/largely crystalline HfO₂ with an oxide layer of 75% C and 25% Dy", "family": "dipole layers between amorphous silica and largely crystalline hafnia", "design": {"dopant": "Dy", "codopant": "C", "share": 75}, "added_cations_1e14_per_cm2": {"C": 5.44, "Dy": 1.81}, "method": "Learned potentials made this structure. NEP89 quenched the two films, and PET-MAD relaxed them, and then, with every mass set to 25 u, melted the middle of the stack at 5000 K, held it at 3200 K for 4.5 ps, cooled it to 1400 K in 9 ps and then to 100 K, and relaxed it. r²SCAN in our DFT code at 500 eV (PAW, Γ point, dipole correction) then relaxed it for up to 12 steps, towards 0.12 eV/Å. Atoms tagged 0 stayed where the potentials put them, and those tagged 2 moved as one body. The undoped stacks' and crystalline oxides' values were calculated beforehand in our DFT code, with the same PAW files. A threshold shift is the vacuum step of a blank, which is the same stack with a layer of HfO₂, less this stack's. The learned potential is poor for open 4f shells, so it melted Y in place of Dy, and only the DFT relaxation tells the two apart. There Dy is trivalent, with its 4f electrons held in the core, so their levels are left out of the gap. In trials with C alone, no chain of bonds joined the silica to the hafnia in 12 of 16 cells. The shift of such a cell is that of two separate faces with the oxide between them, and not of a bonded gate stack. About half of the carbon was free CO₂.", "check_against_measurements": "This method missed its check: for six elements, differences between mean shifts were 0.32 V off, where 0.25 was allowed and predicting no change gives 0.44. That supports a large change's direction, and not its size. The other quantities are unchecked. No measured shift was compared for C. Measured with Dy alone, in other stacks: about −0.25 V from a 1 nm cap, of which an unknown share reached the interface (Van Elshocht et al., Journal of Vacuum Science and Technology B 27, 209, 2009).", "limits": "There is no silicon channel, gate metal or fixed charge, and the layer was put at the interface by hand. The potentials have no explicit long-range electrostatics. PET-MAD's energies favour large dipoles more than r²SCAN's do, so it probably exaggerates differences between layers. The slab's free faces can set its gap. The melt's height is fixed by an assumed volume for each oxide, which the added thickness mostly repeats.", "note": "This is one small glass. Its step scatters from glass to glass by 0.6 to 1.2 V, depending on the layer, so only the mean of many is a prediction. A state's shares are as our DFT code divides it among the atoms, and another division would give other shares.", "caution": "Some of these results are doubtful; see the notes after them.", "zero_of_the_shifts": "The blank only adds HfO₂ to HfO₂, which should shift nothing, yet its vacuum step lies 0.26 ± 0.05 V from that of the stack with no layer, for an unknown cause. So the zero of these shifts is unsure by about that much, and those from the blank were mostly more negative than the measured ones.", "r2SCAN": {"vacuum_step_hafnia_less_silica_eV": -1.243, "slab_gap_eV": 4.267, "highest_filled_state_shares": {"Si": 0.0, "O": 0.96, "Hf": 0.04, "C": 0.0, "Dy": 0.01}, "lowest_empty_state_shares": {"Si": 0.0, "O": 0.46, "Hf": 0.54, "C": 0.0, "Dy": 0.0}, "threshold_shift_V": -0.297, "largest_force_left_eV_per_angstrom": 0.224, "dopants": {"C": {"effective_coordination_number": 2.46, "oxygen_bond_angstrom": 1.221, "share_of_its_oxygens_on_Si": 0.0, "share_of_its_oxygens_on_Hf": 0.53}, "Dy": {"effective_coordination_number": 5.07, "oxygen_bond_angstrom": 2.249, "share_of_its_oxygens_on_Si": 0.36, "share_of_its_oxygens_on_Hf": 0.36}}, "Si_O_Si_bridges": 45, "oxygens_on_one_Si": 6, "O_O_bonds": 0}, "structure_from_the_learned_potentials": {"cell_angstrom": [10.5, 10.5, 31.0], "elements": "Si O Si O O O O Si Si Si O Si Si O O O O O Si O O O Si Si O O Si O O Si Si O Si O O O O O Si O O Si O O O O O Si Si O O O O Si Si O O O O O O Si Si O O O O Si O Si O O O Hf Hf O Hf Hf O Hf Hf O O O O O O O O O Hf Hf Hf O O O O O O O Hf Hf Hf Hf O O O O Hf O O O Hf O O Hf O O O O O Hf O O O O O Hf O O O O Hf O Hf Hf Hf Hf O O O O O Hf O O C O O O C O O O O C O Dy C Dy C O O O O C O", "tags": "11111001000011011001110101010110000100111000010100101100000111001011101122211121121121111122211112121112121211111212221211212212111211111211122111111111111111111111111", "positions_angstrom": [[6.512, 6.691, 10.135], [8.911, 1.21, 12.776], [1.573, 5.709, 12.137], [1.817, 4.969, 13.581], [7.352, 0.222, 10.323], [4.228, 0.771, 6.407], [3.615, 0.023, 8.762], [0.064, 3.766, 10.395], [8.544, 1.323, 6.523], [1.654, 8.799, 7.027], [7.317, 7.693, 6.504], [6.32, 3.353, 6.559], [7.934, 4.333, 11.069], [6.708, 3.491, 10.51], [10.498, 6.438, 8.948], [7.497, 5.906, 11.187], [9.063, 4.121, 9.91], [3.289, 8.769, 6.858], [4.272, 9.977, 7.376], [6.405, 8.258, 10.411], [10.428, 2.336, 11.118], [5.418, 1.864, 13.255], [1.027, 1.058, 6.238], [5.577, 2.782, 9.636], [3.034, 5.487, 8.424], [5.167, 1.481, 10.537], [7.544, 6.204, 7.147], [3.58, 0.298, 12.268], [8.376, 9.32, 8.387], [5.108, 0.847, 12.046], [8.915, 2.68, 13.58], [3.107, 3.1, 7.533], [0.102, 6.146, 7.368], [7.594, 2.522, 5.974], [7.888, 10.376, 6.107], [10.419, 3.1, 14.045], [9.104, 5.886, 6.84], [1.35, 9.315, 8.569], [1.537, 3.401, 14.04], [9.865, 10.499, 10.271], [0.316, 4.894, 11.505], [2.081, 4.222, 8.068], [1.308, 1.248, 7.844], [0.946, 4.78, 7.061], [2.177, 1.953, 5.46], [1.092, 7.236, 12.062], [8.712, 1.345, 8.167], [7.144, 9.387, 11.307], [7.343, 9.203, 7.107], [6.665, 4.953, 6.566], [7.914, 2.52, 14.822], [1.139, 9.95, 5.98], [6.052, 10.036, 12.311], [3.77, 5.249, 9.882], [8.544, 0.18, 9.291], [5.803, 9.532, 7.499], [6.145, 2.661, 8.037], [0.892, 7.412, 6.719], [7.179, 6.339, 8.726], [8.346, 3.812, 12.54], [1.267, 3.661, 9.349], [10.06, 0.879, 11.687], [2.012, 0.276, 8.955], [4.918, 3.121, 5.722], [2.841, 5.441, 11.169], [10.025, 1.533, 5.878], [1.99, 0.998, 10.378], [2.186, 1.047, 12.007], [4.278, 3.72, 9.784], [3.613, 2.255, 6.233], [4.996, 6.231, 10.064], [8.547, 8.76, 11.736], [1.99, 9.627, 23.691], [8.996, 7.955, 24.821], [0.257, 5.519, 23.213], [0.289, 8.886, 21.527], [8.984, 2.639, 22.609], [6.11, 1.722, 15.094], [9.006, 4.529, 23.718], [3.811, 5.902, 19.176], [5.603, 7.726, 21.078], [7.247, 6.71, 24.949], [7.012, 10.193, 18.527], [7.14, 9.077, 21.172], [5.494, 1.563, 24.396], [4.47, 7.757, 16.285], [7.288, 6.484, 21.325], [3.8, 1.077, 22.402], [5.957, 10.398, 15.777], [5.501, 1.398, 20.457], [3.737, 0.228, 24.228], [7.238, 0.227, 24.24], [5.494, 7.964, 24.815], [9.164, 9.815, 19.867], [3.79, 6.336, 21.235], [0.081, 9.266, 17.23], [2.986, 1.44, 18.228], [3.749, 9.15, 25.531], [0.631, 0.558, 16.028], [8.997, 1.559, 24.411], [0.266, 0.548, 20.488], [8.639, 9.036, 18.006], [3.656, 0.538, 20.116], [3.757, 5.522, 23.211], [5.332, 7.148, 19.191], [1.996, 1.563, 24.393], [0.01, 6.159, 21.206], [1.985, 7.056, 23.014], [0.129, 5.824, 19.283], [3.77, 3.629, 22.141], [0.224, 1.054, 22.434], [7.184, 1.075, 22.439], [2.048, 2.609, 22.599], [5.507, 4.536, 23.708], [1.275, 3.957, 18.482], [0.236, 0.225, 24.238], [5.487, 7.056, 23.009], [3.746, 6.708, 24.952], [9.289, 7.305, 19.17], [0.242, 9.145, 25.54], [1.918, 6.824, 19.441], [7.343, 0.497, 20.417], [7.236, 9.148, 25.54], [3.87, 9.073, 21.111], [2.006, 4.533, 23.71], [0.247, 6.704, 24.958], [7.232, 3.603, 22.164], [7.262, 5.52, 23.211], [0.267, 3.586, 22.189], [3.125, 10.145, 15.056], [4.226, 9.76, 18.456], [5.496, 9.628, 23.679], [3.288, 3.085, 17.239], [1.78, 9.811, 19.671], [5.71, 9.136, 17.236], [8.968, 7.938, 21.143], [5.481, 2.568, 22.584], [1.993, 7.959, 24.82], [8.944, 1.7, 20.725], [7.341, 7.98, 17.09], [2.019, 1.684, 20.74], [9.0, 7.052, 23.013], [8.99, 9.623, 23.694], [2.089, 8.097, 21.1], [3.376, 6.017, 17.126], [9.387, 6.513, 14.926], [0.24, 3.223, 18.828], [5.481, 4.724, 14.783], [4.087, 4.066, 18.807], [3.446, 8.328, 13.654], [9.848, 6.204, 15.927], [2.183, 2.447, 12.834], [2.273, 7.859, 16.563], [2.185, 3.204, 15.503], [9.736, 3.951, 19.24], [3.292, 9.229, 14.342], [5.157, 6.148, 12.986], [10.203, 7.826, 10.588], [10.22, 10.362, 16.489], [2.25, 9.999, 17.407], [3.353, 7.218, 16.635], [10.323, 5.886, 16.946], [4.942, 2.573, 16.371], [8.962, 0.025, 16.471], [0.84, 0.208, 12.443], [5.322, 5.441, 13.885], [0.212, 1.969, 18.77]]}, "structure_after_r2SCAN": {"cell_angstrom": [10.5, 10.5, 31.0], "elements": "Si O Si O O O O Si Si Si O Si Si O O O O O Si O O O Si Si O O Si O O Si Si O Si O O O O O Si O O Si O O O O O Si Si O O O O Si Si O O O O O O Si Si O O O O Si O Si O O O Hf Hf O Hf Hf O Hf Hf O O O O O O O O O Hf Hf Hf O O O O O O O Hf Hf Hf Hf O O O O Hf O O O Hf O O Hf O O O O O Hf O O O O O Hf O O O O Hf O Hf Hf Hf Hf O O O O O Hf O O C O O O C O O O O C O Dy C Dy C O O O O C O", "tags": "11111001000011011001110101010110000100111000010100101100000111001011101122211121121121111122211112121112121211111212221211212212111211111211122111111111111111111111111", "positions_angstrom": [[6.503, 6.699, 10.129], [8.924, 1.2, 12.724], [1.571, 5.747, 12.082], [1.786, 5.032, 13.539], [7.373, 0.225, 10.336], [4.228, 0.771, 6.407], [3.615, 0.023, 8.762], [0.047, 3.796, 10.364], [8.544, 1.323, 6.523], [1.654, 8.799, 7.027], [7.317, 7.693, 6.504], [6.32, 3.353, 6.559], [7.912, 4.333, 11.051], [6.724, 3.434, 10.505], [10.498, 6.438, 8.948], [7.426, 5.883, 11.194], [9.047, 4.159, 9.888], [3.289, 8.769, 6.858], [4.272, 9.977, 7.376], [6.404, 8.268, 10.396], [10.399, 2.352, 11.058], [5.481, 1.939, 13.09], [1.027, 1.058, 6.238], [5.582, 2.775, 9.616], [3.034, 5.487, 8.424], [5.166, 1.437, 10.44], [7.544, 6.204, 7.147], [3.602, 0.329, 12.219], [8.376, 9.32, 8.387], [5.132, 0.849, 11.961], [8.932, 2.672, 13.519], [3.107, 3.1, 7.533], [0.102, 6.146, 7.368], [7.594, 2.522, 5.974], [7.888, 10.376, 6.107], [10.432, 3.122, 13.945], [9.104, 5.886, 6.84], [1.35, 9.315, 8.569], [1.535, 3.443, 13.908], [9.886, 10.494, 10.243], [0.323, 4.909, 11.476], [2.081, 4.222, 8.068], [1.308, 1.248, 7.844], [0.946, 4.78, 7.061], [2.177, 1.953, 5.46], [1.126, 7.282, 11.961], [8.712, 1.345, 8.167], [7.161, 9.373, 11.301], [7.343, 9.203, 7.107], [6.665, 4.953, 6.566], [7.955, 2.476, 14.765], [1.139, 9.95, 5.98], [6.057, 10.035, 12.287], [3.779, 5.253, 9.874], [8.544, 0.18, 9.291], [5.803, 9.532, 7.499], [6.145, 2.661, 8.037], [0.892, 7.412, 6.719], [7.179, 6.339, 8.726], [8.346, 3.817, 12.514], [1.266, 3.665, 9.341], [10.082, 0.898, 11.646], [2.012, 0.276, 8.955], [4.918, 3.121, 5.722], [2.862, 5.434, 11.167], [10.025, 1.533, 5.878], [1.987, 1.022, 10.351], [2.212, 1.084, 11.964], [4.302, 3.733, 9.782], [3.613, 2.255, 6.233], [4.979, 6.266, 10.057], [8.567, 8.739, 11.697], [2.024, 9.501, 23.214], [9.03, 7.83, 24.344], [0.291, 5.393, 22.736], [0.324, 8.694, 21.084], [9.013, 2.524, 22.148], [6.141, 1.709, 14.92], [9.04, 4.404, 23.242], [3.885, 5.815, 18.775], [5.661, 7.652, 20.634], [7.281, 6.585, 24.472], [7.048, 10.071, 18.093], [7.194, 8.985, 20.71], [5.528, 1.438, 23.918], [4.439, 7.63, 15.945], [7.317, 6.382, 20.855], [3.824, 0.968, 21.931], [5.78, 10.37, 15.5], [5.551, 1.302, 20.015], [3.771, 0.102, 23.751], [7.272, 0.102, 23.763], [5.528, 7.838, 24.338], [9.226, 9.74, 19.417], [3.851, 6.244, 20.789], [0.154, 9.203, 16.762], [3.107, 1.306, 17.789], [3.783, 9.024, 25.054], [0.734, 0.55, 15.669], [9.031, 1.434, 23.934], [0.306, 0.527, 19.973], [8.706, 8.97, 17.536], [3.701, 0.433, 19.685], [3.791, 5.397, 22.734], [5.395, 7.098, 18.732], [2.03, 1.438, 23.916], [-0.014, 5.98, 20.713], [2.019, 6.931, 22.538], [0.164, 5.753, 18.794], [3.805, 3.513, 21.684], [0.246, 0.92, 21.944], [7.245, 0.966, 21.968], [2.084, 2.496, 22.141], [5.541, 4.41, 23.231], [1.359, 3.87, 18.075], [0.27, 0.1, 23.761], [5.521, 6.93, 22.532], [3.78, 6.583, 24.475], [9.347, 7.244, 18.682], [0.276, 9.02, 25.063], [1.968, 6.705, 19.018], [7.402, 0.415, 19.948], [7.27, 9.023, 25.063], [3.917, 8.98, 20.702], [2.04, 4.408, 23.233], [0.281, 6.579, 24.481], [7.263, 3.492, 21.689], [7.296, 5.394, 22.734], [0.302, 3.46, 21.727], [2.996, 9.713, 14.602], [4.253, 9.602, 18.093], [5.529, 9.503, 23.202], [3.337, 3.057, 16.98], [1.814, 9.722, 19.23], [5.729, 8.998, 16.87], [9.012, 7.832, 20.674], [5.518, 2.454, 22.107], [2.027, 7.833, 24.343], [8.976, 1.646, 20.23], [7.418, 7.955, 16.573], [2.06, 1.61, 20.267], [9.033, 6.927, 22.536], [9.024, 9.497, 23.217], [2.135, 8.003, 20.645], [3.458, 5.79, 16.713], [9.658, 6.534, 14.356], [0.29, 3.147, 18.328], [7.122, 5.264, 15.427], [4.128, 3.96, 18.601], [3.676, 8.052, 13.132], [10.008, 6.156, 15.383], [2.201, 2.523, 12.699], [2.249, 7.613, 16.279], [2.202, 3.164, 15.329], [9.766, 3.867, 18.658], [3.347, 8.878, 13.857], [6.278, 6.721, 13.828], [10.265, 7.939, 10.502], [10.31, 10.348, 16.096], [2.332, 9.852, 16.966], [3.354, 7.02, 16.281], [10.367, 5.767, 16.43], [5.022, 2.791, 16.03], [9.053, 0.045, 16.103], [0.868, 0.249, 12.41], [6.7, 6.002, 14.633], [0.28, 1.886, 18.276]]}, "notes_on_the_results": {"known_limit": "Where our DFT code holds a lanthanide's 4f shell in the core, it uses pslibrary's PAW files with an added f projector. That projector was set by agreement with VASP, so a repeat in VASP isn't wholly independent. "}, "run_times": ["melt and quench of 2 cells with the learned potential PET-MAD, 64 runs (167 atoms): 2,157 to 5,094 s each on 4 vCPUs (AMD EPYC, Intel Xeon).", "r²SCAN relaxation in our DFT code, 122 runs (167 atoms): 182 to 1,385 s each on 16 vCPUs (AMD EPYC, Intel Xeon).", "HSE06 single point in our DFT code, 4 runs (167 atoms): 470 to 719 s each on 16 vCPUs (AMD EPYC).", "r²SCAN relaxation in our DFT code (167 atoms): 643 s on 16 vCPUs (AMD EPYC)."]}